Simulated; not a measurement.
{"formula": "CsIn7S9", "space_group": "Pmmn", "property": "spin–orbit splittings at the band edges", "method": {"name": "r²SCAN with spin–orbit coupling", "program": "dft", "known_error": "In our tests on 11 semiconductors with no atom heavier than tellurium, r²SCAN's split-off energies were typically 5% under the measured ones (in Carrier and Wei, arXiv:cond-mat/0403409), while its gaps are usually too narrow, and its spin splittings have had only one test against measurement (Sakano et al., arXiv:1205.3005)."}, "notes": ["The bands, and so the gap, were made self-consistent with spin–orbit coupling, with no atom moved.", "The crystal has an inversion, which with time reversal keeps every level twofold, so no band's spins are split.", "Coordinates of k are in the reciprocal axes of the conventional cell.", "The remaining notes are on the crystal's structure and ground state.", "The gap in r²SCAN+rVV10 is typically 20 to 30% too narrow, by our tests."], "structure": {"origin_choice": 2, "cell": {"a": 3.924, "b": 24.737, "c": 9.008}, "sites": [["Cs", "2a", 0.25, 0.25, 0.121], ["In", "2b", 0.25, 0.75, 0.3461], ["In", "4e", 0.25, 0.0994, 0.4441], ["In", "4e", 0.25, 0.1185, 0.7453], ["In", "4e", 0.25, 0.5364, 0.8409], ["S", "2a", 0.25, 0.25, 0.4958], ["S", "4e", 0.25, 0.0061, 0.3301], ["S", "4e", 0.25, 0.0593, 0.9696], ["S", "4e", 0.25, 0.6324, 0.7115], ["S", "4e", 0.25, 0.6758, 0.1592]], "relaxed_in": "r²SCAN+rVV10", "starting_structure": "a calculated one from the Materials Cloud three-dimensional crystals database, as copied in the data set Massive Atomic Diversity"}, "values": {"r²SCAN_gap_without_the_coupling_eV": 2.04, "r²SCAN_gap_with_the_coupling_eV": 2.04, "valence_top_at": "near k = (0.08, 0, 0.5)", "conduction_bottom_at": "near k = (0, 0, 0.29)", "valence_spin_splitting_meV": 0, "valence_spin_splitting_coefficient_α_eV_Å": 0, "conduction_spin_splitting_meV": 0, "conduction_spin_splitting_coefficient_α_eV_Å": 0}, "ground_state": {"method": "r²SCAN+rVV10", "program": "dft", "energy_above_hull_meV_per_atom": 0, "magnetic_order": "none"}, "notes_on_the_results": {"notes": ["Without the coupling, neither edge is a threefold level that lies clear of the other bands, so no split-off energy is given."]}, "run_times": {"this_property": ["r²SCAN single point (34 atoms, 18 k-points): 37 s on 4 vCPUs (AMD EPYC).", "r²SCAN single point (34 atoms, 42 k-points): 10 s on 16 vCPUs (AMD EPYC).", "r²SCAN single point with band energies, 2 runs (34 atoms, 18 k-points): 24 s (bands at 29 k-points) and 31 s (bands at 51 k-points) on 16 vCPUs (AMD EPYC).", "r²SCAN+SOC single point with band energies (34 atoms, 18 k-points, with a search for the band edges over many further k-points): 40 s on 16 vCPUs (AMD EPYC).", "Together these used 30 vCPU-minutes."]}}